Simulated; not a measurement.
{"formula": "SrO2", "space_group": "C2/c", "property": "point defect", "of": {"defect": "Sr vacancy"}, "method": {"name": "r²SCAN supercell at one k-point, searched from several starting structures in PBEsol, corrected for its size, and set against HSE06's band edges", "program": "VASP 6.6.1, with our DFT code for the band edges and the permittivity, and pydefect 0.10.1 for the correction"}, "notes": ["Charges from +2 to −2 were calculated, in a supercell of 54 atoms whose images lie 9.8 Å apart. There, at one mean-value k-point, away from Γ, VASP relaxed twelve defect structures with PBEsol, and then, with r²SCAN, the best at each charge that the defect held. A relaxation stops, often at its first step in the second functional, once it is predicted to gain under 4 meV more in the first or 8 meV in the second, and that gain is counted. One that runs out of steps may have up to 50 meV left. The size correction (after Kumagai and Oba) uses a static permittivity of 8.0 to 10.1 by axis.", "Two or more of the vacancy's holes can bond the anions around it in many ways, and the search began from few of those. In our tests on cations' vacancies a wider one lowered some states by over 1 eV, and changed the stable charges of 25 of 38, mostly by adding a positive one low in the gap. So at the charges that hold that many holes the energy may be too high, and a stable charge or a level may be missing or wrong.", "The remaining notes are on the crystal's structure and ground state.", "The gap in r²SCAN is typically 20 to 30% too narrow, by our tests."], "caution": "Some of these results are doubtful; see the notes after them.", "structure": {"cell": {"a": 7.45, "b": 3.738, "c": 7.242, "beta": 119.56}, "sites": [["Sr", "4e", 0, 0.1773, 0.25], ["O", "8f", 0.171, 0.3242, 0.0245]], "relaxed_in": "r²SCAN", "starting_structure": "a calculated one from the Open Quantum Materials Database"}, "values": {"host_band_gap_eV": 5.18, "stable_charges": [0, -1, -2], "further_charges_may_be_stable": true, "transition_levels": [{"charges": "0/-1", "above_valence_band_eV": 1.23, "below_conduction_band_eV": 3.95}, {"charges": "-1/-2", "above_valence_band_eV": 1.54, "below_conduction_band_eV": 3.63}], "formation_energy_with_fermi_level_at_valence_band_top_eV": {"0": 2.43, "-1": 3.66, "-2": 5.2}, "formation_energy_with_fermi_level_in_mid_gap_eV": 0.03, "growth_for_these_energies": {"chemical_potentials_from_elements_at_0_K_eV": {"Sr": -5.61}, "in_equilibrium_with": ["solid SrO from the Materials Project"]}, "unpaired_electrons": {"0": 2, "-1": 1, "-2": 0}}, "ground_state": {"method": "r²SCAN", "program": "our DFT code", "energy_above_hull_meV_per_atom": 0, "magnetic_order": "none"}, "notes_on_the_results": {"notes": ["Aligned by the mean electrostatic potential, HSE06's valence-band top lies 0.87 eV below r²SCAN's, and its conduction-band bottom 0.72 eV above r²SCAN's, whose gap is 3.59 eV with the supercell's settings. Unless it is said below, a deep level stays put while those edges move, so its depth changes by that edge's shift.", "At a charge of 0, with two unpaired electrons and 62% of the atoms' spin on five O, its 8 nearest O (at first 2.54 to 2.58 Å away) move by up to 0.5 Å outwards. At a charge of −1, with one unpaired electron and 61% of the atoms' spin on four O, its 8 nearest O (at first 2.54 to 2.58 Å away) move by 0.1 to 0.5 Å outwards. At a charge of −2, its 8 nearest O (at first 2.54 to 2.58 Å away) move by 0.1 to 0.5 Å outwards.", "By these energies the crystal can't form from O₂ at 1000 K and 1 bar (−1.10 eV for O), so the growth that needs the least of that gas is taken, whether or not it is the best.", "The following capture's numbers are only for information, and aren't settled, since its level may in truth be shallow. At a charge of −1 the defect can capture an electron from the conduction-band bottom, which frees 3.63 eV. The atoms then move, by 2.0 amu^½ Å in mass-weighted distance, and give 0.67 eV to phonons, so the emission peaks at 2.96 eV. Of that relaxation, 0.40 eV is the correction for the cell's size, mostly for the ions' polarisation beyond it. The motion and its forces are only those within the cell. By the forces that set off that motion, the phonons' mean energy is 73 meV, and so the Huang–Rhys factor is 9.2. That makes the band 0.52 eV wide at half its height in the cold, and 0.56 eV at 300 K. The two states' parabolas cross 3.3 eV up, which is the classical barrier to capture without light. Any error in HSE06's gap passes into these energies.", "These further numbers aren't settled. A state at a charge of +1 isn't counted, since a carrier is too loosely held for this method to be trusted on its energy. If it is counted, then by r²SCAN's own states, at +1, 0, −1 and −2, (+1/0) lies 0.07 eV above the valence-band top. A carrier in a wide orbital is counted from its band edge there, and moves with it from r²SCAN to HSE06. The energy of so spread a hole depends on the cell. At its one k-point, the perfect crystal's highest filled level lies 0.10 eV below the valence-band top.", "With the Fermi level less than 2.57 eV below the conduction-band bottom its energy is below zero, so it would form until it had pushed the Fermi level back.", "The depth of the level (−1/−2) is nearly all the valence-band top's move to HSE06's and the size correction, so it may in truth be shallow. Each charge's spin was chosen at a k-point that splits degenerate levels, and in PBEsol unless another came close there, so a higher one may be the true one. HSE06 often makes so wide a gap too narrow, by a few tenths of an eV or, in the widest, by over 2 eV, so levels may lie further from one edge or both than is given, and one just inside the true gap may be missed. The edges' error also passes into the formation energies of charged states, and of those with a shallow or localised carrier."], "on_the_method": {"known_error": "This sort of defect wasn't checked systematically, but donors' levels deeper than 0.1 eV were 0.4 eV from measured ones on average, and anion vacancies' 0.6 eV; formation energies were 0.5 eV off for Schottky and Frenkel pairs, nearly all in halides, and a like calculation of neutral oxygen vacancies was 0.8 eV off."}}, "run_times": {"this_property": ["Our DFT code, r²SCAN single point (6 atoms, 108 k-points): 5 s on 4 vCPUs (AMD EPYC).", "Our DFT code, HSE06 single point with band energies (6 atoms, 60 k-points, bands at 3 k-points): 16 s on 16 vCPUs (AMD EPYC).", "Our DFT code, r²SCAN single point with band energies (6 atoms, 240 k-points, bands at 4 k-points): 7 s on 4 vCPUs (AMD EPYC).", "Our DFT code, r²SCAN DFPT Γ-point phonons, permittivity and Born charges with their ground state (6 atoms, 108 k-points, further k-points of its own for the field's response): 12 s on 16 vCPUs (AMD EPYC).", "pydefect, finite-size charge corrections, 14 runs: 2 to 4 s each on 4 vCPUs, summing to 31 s.", "Its runs, timed or not, include those on the perfect crystal, and any on an element, but not those behind its hull of competing phases."]}}